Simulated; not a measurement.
{"material": "amorphous SiO₂/largely crystalline HfO₂ with an oxide layer of Te", "family": "dipole layers between amorphous silica and largely crystalline hafnia", "design": {"dopant": "Te", "codopant": null, "share": 50}, "added_cations_1e14_per_cm2": {"Te": 7.26}, "method": "Learned potentials made this structure. NEP89 quenched the two films, and PET-MAD relaxed them, and then, with every mass set to 25 u, melted the middle of the stack at 5000 K, held it at 3200 K for 4.5 ps, cooled it to 1400 K in 9 ps and then to 100 K, and relaxed it. r²SCAN at 500 eV (PAW, Γ point, dipole correction) then relaxed it for up to 12 steps, towards 0.12 eV/Å. Atoms tagged 0 stayed where the potentials put them, and those tagged 2 moved as one body. The undoped stacks' and crystalline oxides' values were calculated beforehand in the DFT code, with the same PAW files. A threshold shift is the vacuum step of a blank, which is the same stack with a layer of HfO₂, less this stack's.", "check_against_measurements": "This method missed its check: for six elements, differences between mean shifts were 0.32 V off, where 0.25 was allowed and predicting no change gives 0.44. That supports a large change's direction, and not its size. The other quantities are unchecked. No measured shift was compared for Te.", "limits": "There is no silicon channel, gate metal or fixed charge, and the layer was put at the interface by hand. The potentials have no explicit long-range electrostatics. PET-MAD's energies favour large dipoles more than r²SCAN's do, so it probably exaggerates differences between layers. The slab's free faces can set its gap. The melt's height is fixed by an assumed volume for each oxide, which the added thickness mostly repeats.", "note": "This is one small glass. Its step scatters from glass to glass by 0.6 to 1.2 V, depending on the layer, so only the mean of many is a prediction. A state's shares are as the DFT code divides it among the atoms, and another division would give other shares.", "zero_of_the_shifts": "The blank only adds HfO₂ to HfO₂, which should shift nothing, yet its vacuum step lies 0.26 ± 0.05 V from that of the stack with no layer, for an unknown cause. So the zero of these shifts is unsure by about that much, and those from the blank were mostly more negative than the measured ones.", "threshold_shift_of_all_cells_V": {"mean": -0.907, "standard_error": 0.072, "cells": 128, "mean_from_the_stack_with_no_layer": -0.642}, "r2SCAN": {"vacuum_step_hafnia_less_silica_eV": 0.325, "slab_gap_eV": 2.078, "highest_filled_state_shares": {"O": 0.82, "Si": 0.0, "Hf": 0.05, "Te": 0.13}, "lowest_empty_state_shares": {"O": 0.42, "Si": 0.02, "Hf": 0.0, "Te": 0.55}, "threshold_shift_V": -1.621, "largest_force_left_eV_per_angstrom": 0.058, "dopants": {"Te": {"effective_coordination_number": 3.43, "oxygen_bond_angstrom": 1.927, "share_of_its_oxygens_on_Si": 0.48, "share_of_its_oxygens_on_Hf": 0.48}}, "Si_O_Si_bridges": 38, "oxygens_on_one_Si": 20, "O_O_bonds": 0}, "structure_from_the_learned_potentials": {"cell_angstrom": [10.5, 10.5, 30.0], "elements": "O O Si O O O O Si O O O Si O O O Si O Si Si O O O O O O O Si O Si Si O O O Si O O Si O Si O Si O O O O Si O O Si O Si O O O O Si O O Si O O Si Si O O Si Si O Si Si O O O O Hf O O O O O O O O O Hf Hf O Hf Hf O O Hf O Hf O O O Hf O Hf Hf O O O O O O Hf Hf O O O Hf Hf O O Hf O Hf O O Hf O O O Hf O O O O Hf Hf O Hf O O O Hf O O O O Hf Hf O Te Te O O O O O O Te Te O O O O Te O Te O O Te O O Te", "tags": "100010011000011001001011001001101010111110011001111100111000010011110011221211122212221211122112112121212221221112121211222212211112221121112121111111111111111111111111", "positions_angstrom": [[6.428, 9.151, 9.932], [10.329, 9.98, 5.473], [3.38, 1.358, 6.176], [6.757, 5.049, 8.37], [0.873, 9.369, 9.888], [6.169, 8.656, 5.673], [4.841, 9.188, 7.855], [3.731, 7.329, 10.394], [2.448, 7.315, 16.337], [3.032, 5.545, 5.248], [8.821, 7.913, 5.549], [7.364, 7.682, 6.216], [7.902, 3.769, 6.401], [8.14, 7.349, 10.433], [3.15, 2.24, 10.492], [0.332, 0.782, 6.292], [10.494, 8.426, 7.581], [4.113, 2.108, 9.194], [10.331, 9.633, 8.671], [9.469, 2.91, 8.397], [4.355, 7.055, 11.882], [4.723, 3.605, 8.997], [5.225, 2.64, 12.181], [5.115, 0.846, 9.569], [10.488, 4.592, 6.693], [1.016, 7.548, 5.282], [10.035, 3.561, 9.764], [3.54, 8.05, 5.91], [9.413, 3.357, 6.837], [3.262, 6.66, 15.142], [8.209, 1.876, 12.257], [0.295, 0.471, 7.895], [10.46, 2.203, 10.632], [10.304, 8.426, 5.951], [3.913, 8.925, 10.137], [1.853, 0.997, 5.856], [1.374, 8.61, 11.217], [9.752, 10.372, 11.834], [3.628, 2.63, 12.017], [7.245, 4.222, 13.01], [9.703, 1.483, 11.872], [9.912, 2.078, 5.969], [6.963, 6.157, 5.913], [4.399, 6.275, 9.357], [0.794, 4.524, 9.197], [3.625, 4.202, 6.014], [1.872, 6.428, 7.414], [0.498, 3.327, 18.385], [7.746, 8.42, 9.317], [0.177, 1.845, 13.178], [5.48, 5.006, 9.397], [0.09, 9.663, 14.209], [3.558, 1.579, 7.783], [3.666, 2.724, 5.325], [2.139, 7.226, 10.702], [5.069, 9.748, 9.331], [6.073, 5.007, 10.887], [4.324, 0.111, 5.709], [2.386, 6.914, 5.93], [5.187, 4.408, 6.382], [7.48, 7.823, 7.816], [9.815, 9.152, 12.915], [4.714, 9.126, 6.254], [2.556, 3.998, 7.238], [0.124, 7.968, 12.086], [10.484, 2.788, 14.525], [7.875, 4.446, 14.535], [3.053, 4.207, 12.278], [6.7, 4.818, 6.759], [1.29, 4.928, 7.649], [2.346, 1.671, 17.817], [8.808, 9.649, 9.167], [6.457, 5.691, 24.688], [1.206, 8.445, 22.927], [5.144, 4.314, 16.925], [1.198, 5.717, 22.736], [6.648, 9.834, 21.116], [4.057, 5.361, 15.572], [7.774, 2.319, 20.416], [4.71, 8.446, 22.915], [4.709, 0.471, 22.73], [6.457, 0.44, 24.683], [4.571, 0.871, 19.734], [2.954, 5.692, 24.682], [9.959, 9.564, 23.225], [8.205, 1.728, 24.32], [2.916, 4.567, 21.065], [8.205, 6.976, 24.317], [1.111, 0.325, 20.605], [2.272, 6.43, 13.819], [4.264, 3.513, 18.798], [4.706, 1.729, 24.314], [4.705, 3.195, 22.925], [5.825, 2.466, 19.776], [6.234, 6.996, 20.722], [9.956, 8.129, 24.752], [1.977, 2.021, 20.6], [8.257, 0.296, 20.552], [6.454, 8.132, 24.739], [2.336, 3.461, 19.359], [4.706, 6.981, 24.309], [9.933, 9.842, 21.182], [6.454, 2.882, 24.749], [5.955, 4.132, 20.93], [1.202, 3.192, 22.924], [9.954, 5.687, 24.688], [8.212, 8.441, 22.927], [8.23, 6.811, 20.598], [9.952, 4.311, 23.217], [9.953, 2.88, 24.745], [4.666, 5.978, 18.309], [9.979, 1.377, 19.666], [9.284, 3.519, 19.556], [2.953, 4.313, 23.217], [10.072, 7.068, 21.185], [2.96, 8.131, 24.738], [1.745, 0.32, 13.897], [9.96, 0.439, 24.696], [0.22, 1.454, 17.628], [1.91, 5.392, 18.832], [2.954, 2.881, 24.744], [2.959, 9.564, 23.213], [8.212, 0.466, 22.739], [4.708, 5.716, 22.732], [3.159, 7.083, 20.412], [1.205, 1.728, 24.316], [2.961, 0.44, 24.681], [7.069, 0.507, 18.748], [8.378, 5.305, 19.375], [2.791, 9.724, 21.026], [2.932, 7.124, 18.294], [6.456, 4.313, 23.219], [8.203, 3.188, 22.925], [1.203, 6.978, 24.316], [3.72, 9.053, 18.412], [0.642, 1.775, 15.578], [8.204, 5.716, 22.735], [1.216, 6.136, 20.686], [0.968, 4.088, 14.288], [0.8, 10.089, 18.506], [1.202, 0.47, 22.735], [6.768, 4.449, 15.691], [6.463, 9.564, 23.214], [4.764, 5.73, 20.506], [6.419, 2.864, 17.889], [4.517, 9.502, 20.135], [3.847, 1.005, 16.885], [2.136, 9.549, 12.316], [8.973, 3.233, 14.784], [9.188, 0.084, 17.103], [10.433, 4.352, 20.93], [4.238, 2.67, 16.081], [8.987, 4.295, 10.737], [1.485, 5.114, 12.768], [10.117, 8.622, 18.03], [4.286, 7.871, 14.573], [2.938, 0.112, 15.466], [8.377, 8.428, 13.128], [8.704, 5.831, 14.286], [6.997, 3.249, 11.375], [8.668, 8.523, 19.265], [7.566, 1.29, 17.108], [6.471, 6.795, 13.247], [2.903, 1.69, 13.073], [8.251, 6.591, 12.401], [8.905, 2.566, 17.527], [0.936, 7.613, 18.998], [5.276, 8.216, 13.026]]}, "structure_after_r2SCAN": {"cell_angstrom": [10.5, 10.5, 30.0], "elements": "O O Si O O O O Si O O O Si O O O Si O Si Si O O O O O O O Si O Si Si O O O Si O O Si O Si O Si O O O O Si O O Si O Si O O O O Si O O Si O O Si Si O O Si Si O Si Si O O O O Hf O O O O O O O O O Hf Hf O Hf Hf O O Hf O Hf O O O Hf O Hf Hf O O O O O O Hf Hf O O O Hf Hf O O Hf O Hf O O Hf O O O Hf O O O O Hf Hf O Hf O O O Hf O O O O Hf Hf O Te Te O O O O O O Te Te O O O O Te O Te O O Te O O Te", "tags": "100010011000011001001011001001101010111110011001111100111000010011110011221211122212221211122112112121212221221112121211222212211112221121112121111111111111111111111111", "positions_angstrom": [[6.466, 9.11, 9.936], [10.329, 9.98, 5.473], [3.38, 1.358, 6.176], [6.757, 5.049, 8.37], [0.912, 9.315, 9.84], [6.169, 8.656, 5.673], [4.841, 9.188, 7.855], [3.865, 7.363, 10.41], [2.874, 7.051, 16.303], [3.032, 5.545, 5.248], [8.821, 7.913, 5.549], [7.364, 7.682, 6.216], [7.902, 3.769, 6.401], [8.222, 7.319, 10.403], [3.295, 2.132, 10.523], [0.332, 0.782, 6.292], [10.494, 8.426, 7.581], [4.185, 2.083, 9.176], [10.331, 9.633, 8.671], [9.469, 2.91, 8.397], [4.535, 7.11, 11.873], [4.723, 3.605, 8.997], [5.463, 2.47, 12.138], [5.249, 0.854, 9.464], [10.488, 4.592, 6.693], [1.016, 7.548, 5.282], [10.114, 3.511, 9.748], [3.54, 8.05, 5.91], [9.413, 3.357, 6.837], [3.675, 6.393, 15.11], [8.368, 1.806, 12.236], [0.295, 0.471, 7.895], [10.553, 2.138, 10.562], [10.304, 8.426, 5.951], [3.978, 8.962, 10.14], [1.853, 0.997, 5.856], [1.484, 8.58, 11.158], [9.864, 10.308, 11.817], [3.86, 2.534, 12.021], [7.494, 4.124, 12.973], [9.863, 1.42, 11.847], [9.912, 2.078, 5.969], [6.963, 6.157, 5.913], [4.511, 6.282, 9.388], [0.839, 4.499, 9.186], [3.625, 4.202, 6.014], [1.872, 6.428, 7.414], [1.057, 2.943, 18.25], [7.786, 8.395, 9.317], [0.416, 1.796, 13.069], [5.525, 4.968, 9.435], [0.284, 9.623, 14.178], [3.558, 1.579, 7.783], [3.666, 2.724, 5.325], [2.277, 7.203, 10.68], [5.136, 9.751, 9.318], [6.148, 4.886, 10.902], [4.324, 0.111, 5.709], [2.386, 6.914, 5.93], [5.187, 4.408, 6.382], [7.48, 7.823, 7.816], [9.982, 9.111, 12.913], [4.714, 9.126, 6.254], [2.556, 3.998, 7.238], [0.268, 7.921, 12.061], [10.837, 2.67, 14.468], [8.231, 4.341, 14.449], [3.347, 4.123, 12.24], [6.7, 4.818, 6.759], [1.29, 4.928, 7.649], [2.881, 1.292, 17.628], [8.816, 9.655, 9.169], [7.094, 5.238, 24.528], [1.844, 7.992, 22.767], [5.577, 3.974, 16.804], [1.836, 5.264, 22.576], [7.305, 9.376, 20.948], [4.401, 5.038, 15.486], [8.357, 1.907, 20.228], [5.348, 7.994, 22.756], [5.346, 0.018, 22.571], [7.094, -0.012, 24.523], [5.165, 0.456, 19.543], [3.591, 5.239, 24.522], [10.596, 9.112, 23.065], [8.842, 1.274, 24.16], [3.533, 4.136, 20.908], [8.843, 6.523, 24.158], [1.74, -0.113, 20.465], [2.64, 6.301, 13.795], [4.801, 3.066, 18.596], [5.344, 1.276, 24.154], [5.342, 2.742, 22.765], [6.425, 2.043, 19.534], [6.848, 6.567, 20.611], [10.594, 7.676, 24.592], [2.589, 1.578, 20.42], [8.874, -0.126, 20.392], [7.092, 7.679, 24.579], [2.896, 3.062, 19.228], [5.344, 6.528, 24.149], [10.55, 9.421, 21.016], [7.092, 2.429, 24.589], [6.532, 3.686, 20.707], [1.84, 2.739, 22.764], [10.591, 5.234, 24.528], [8.85, 7.988, 22.767], [8.841, 6.458, 20.487], [10.589, 3.858, 23.058], [10.59, 2.427, 24.585], [5.236, 5.57, 18.172], [10.585, 0.973, 19.52], [9.861, 3.136, 19.421], [3.59, 3.86, 23.058], [10.675, 6.642, 21.094], [3.597, 7.678, 24.579], [1.995, 0.219, 13.874], [10.597, -0.014, 24.537], [0.763, 1.066, 17.527], [2.493, 4.996, 18.689], [3.591, 2.428, 24.585], [3.597, 9.111, 23.054], [8.849, 0.013, 22.58], [5.345, 5.263, 22.572], [3.752, 6.666, 20.283], [1.842, 1.275, 24.157], [3.598, -0.013, 24.521], [7.636, 0.141, 18.561], [9.018, 4.946, 19.27], [3.426, 9.298, 20.85], [3.522, 6.722, 18.208], [7.094, 3.86, 23.059], [8.84, 2.735, 22.765], [1.841, 6.525, 24.156], [4.346, 8.641, 18.265], [1.041, 1.595, 15.428], [8.841, 5.263, 22.576], [1.8, 5.718, 20.563], [1.336, 3.963, 14.271], [1.394, 9.683, 18.33], [1.839, 0.016, 22.576], [7.181, 4.367, 15.634], [7.1, 9.111, 23.054], [5.374, 5.317, 20.414], [6.938, 2.464, 17.616], [5.14, 9.105, 19.961], [4.34, 0.655, 16.66], [2.254, 9.529, 12.219], [9.339, 3.149, 14.716], [9.76, -0.284, 16.951], [11.07, 3.911, 20.774], [4.703, 2.311, 15.873], [9.092, 4.248, 10.739], [1.797, 5.016, 12.778], [10.742, 8.197, 17.89], [4.762, 7.578, 14.59], [3.287, -0.195, 15.304], [8.569, 8.329, 13.142], [9.06, 5.724, 14.156], [7.179, 3.182, 11.346], [9.284, 8.139, 19.11], [8.146, 0.895, 16.922], [6.749, 6.602, 13.034], [3.135, 1.625, 13.094], [8.568, 6.522, 12.335], [9.447, 2.188, 17.39], [1.522, 7.232, 18.904], [5.622, 8.081, 13.03]]}, "run_times": ["melt and quench of 2 cells with the learned potential PET-MAD, 64 runs (168 atoms): 2,813 to 6,024 s each on 4 vCPUs (AMD EPYC, Intel Xeon).", "r²SCAN relaxation, 128 runs (168 atoms): 122 to 810 s each on 16 vCPUs (AMD EPYC, Intel Xeon).", "HSE06 single point, 4 runs (168 atoms): 427 to 714 s each on 16 vCPUs (AMD EPYC, Intel Xeon)."]}